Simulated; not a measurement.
{"formula": "SnF2", "space_group": "P4_12_12", "property": "Seebeck coefficient against doping and temperature", "of": {"carriers": "holes"}, "method": {"name": "Boltzmann equation at a constant relaxation time, on r²SCAN's bands with spin–orbit coupling", "program": "The DFT code and BoltzTraP2 26.3.1", "known_error": "In our only tests with gaps over 1 eV in r²SCAN, on three oxides and TiCoSb, whose gaps reach 2.2 eV, it fell short of all 14 measured coefficients, typically by a third. Our checks add no k-points between the lines that a note describes, so a value can occasionally be off by several times what they show, above all where many bands cross near an edge, as in a supercell."}, "notes": ["Each mass is that of one parabolic band with as many holes and the same conductivity or Seebeck coefficient.", "The values without an axis are for grains of all orientations side by side.", "While one sign of carrier conducts, the coefficient depends on how the relaxation time changes with energy, and not on its length. The second set of values has scattering in proportion to the density of states, which in doped crystals missed measurements by more, nearly always falling short, and sometimes had the wrong sign.", "The highest power factor is sought among the dopings of 10¹⁷ to 10²¹ per cm³ that give the coefficient the carriers' own sign, and leave the Fermi level within 0.5 eV of the gap.", "Doping only moves the Fermi level in the static crystal's bands, which is crude at 10²¹ per cm³. Phonon drag and polarons are left out, and whether the crystal can be so doped or so heated isn't calculated.", "The remaining notes are on the crystal's structure and ground state.", "A real form can lie above another if it is made at high pressure or temperature. DFT can also misrank two forms, as r²SCAN puts rutile above anatase, and hcp Co above bcc.", "The gap of a halide in r²SCAN is typically 25 to 35% too narrow, by our tests."], "structure": {"cell": {"a": 5.056, "c": 8.594}, "sites": [["Sn", "4a", 0.0024, 0.0024, 0], ["F", "8b", 0.1349, 0.2789, 0.6569]], "relaxed_in": "r²SCAN", "starting_structure": "a calculated one from the Materials Project"}, "values": {"net_doping_per_cm3": [1e+18, 1e+19, 1e+20, 1e+21], "seebeck_coefficient_microvolt_per_K": {"300 K": [545, 348, 165, 51], "600 K": [640, 442, 249, 95], "900 K": [697, 499, 304, 133]}, "seebeck_coefficient_with_scattering_by_density_of_states_microvolt_per_K": {"300 K": [496, 300, 123, 24], "600 K": [584, 386, 196, 48], "900 K": [635, 437, 243, 72]}, "seebeck_coefficient_by_axis_microvolt_per_K": {"a": {"300 K": [546, 350, 166, 50], "600 K": [642, 444, 252, 97], "900 K": [700, 502, 307, 135]}, "c": {"300 K": [543, 346, 163, 53], "600 K": [636, 438, 246, 92], "900 K": [693, 495, 300, 129]}}, "conductivity_over_relaxation_time_1e18_per_ohm_m_s": {"300 K": [0.018, 0.18, 1.8, 16], "600 K": [0.017, 0.17, 1.7, 15], "900 K": [0.016, 0.16, 1.6, 14]}, "conductivity_over_relaxation_time_by_axis_1e18_per_ohm_m_s": {"a": {"300 K": [0.017, 0.17, 1.7, 15], "600 K": [0.016, 0.16, 1.6, 15], "900 K": [0.015, 0.15, 1.5, 14]}, "c": {"300 K": [0.021, 0.21, 2.0, 17], "600 K": [0.019, 0.19, 1.9, 16], "900 K": [0.017, 0.17, 1.7, 15]}}, "fermi_level_below_the_valence_band_top_eV": {"300 K": [-0.1, -0.04, 0.04, 0.22], "600 K": [-0.25, -0.13, 0.0, 0.2], "900 K": [-0.44, -0.26, -0.07, 0.18]}, "conductivity_mass_in_electron_masses": {"300 K": [1.5, 1.5, 1.6, 1.8], "600 K": [1.6, 1.6, 1.7, 1.9], "900 K": [1.8, 1.8, 1.8, 2.0]}, "seebeck_mass_in_electron_masses": {"300 K": [1.5, 1.5, 1.5, 1.7], "600 K": [1.6, 1.6, 1.6, 1.7], "900 K": [1.6, 1.6, 1.6, 1.7]}, "highest_power_factor_over_relaxation_time_1e10_W_per_m_K2_s": {"300 K": 5.0, "600 K": 14, "900 K": 25}, "doping_at_that_power_factor_per_cm3": {"300 K": 2e+20, "600 K": 6e+20, "900 K": 9e+20}, "seebeck_coefficient_at_that_power_factor_microvolt_per_K": {"300 K": 129, "600 K": 126, "900 K": 142}, "gap_of_these_bands_eV": 3.64}, "ground_state": {"method": "r²SCAN", "program": "dft", "energy_above_hull_meV_per_atom": 8, "magnetic_order": "none"}, "notes_on_the_results": {"notes": ["The bands have a gap of 3.64 eV, against a gap of 3.66 eV without spin–orbit coupling.", "Within 0.3 eV of their top, the valence bands have maxima at Γ (one valley).", "The sums count the calculated bands' states within 1.2 eV of the band edges, with BoltzTraP2's limit on the Fermi function's argument (fd._FD_XMAX) set to 60. For the second set, our script finds the mean squared velocity at each energy in bins of 0.005 meV, on up to eight randomly shifted k-meshes.", "BoltzTraP2 interpolated the bands from 398 k-points that symmetry leaves distinct, and misses further points near the edges by about 3 meV. The crystal's lattice planes lie up to 8.6 Å apart, so each k-point near a band edge was put on a line of 12 across the zone, at right angles to those planes. As a check, the sums were repeated with lines of half as many, and with a Fourier series that is smoother from one line to the next, each time with other random shifts. That changes the given tables of Seebeck coefficients and conductivities by 4% or less, with a coefficient's size taken as at least 86 μV/K and at most 500.", "The remaining notes are on the crystal's structure and ground state.", "The crystal lies 8 meV per atom above another structure of this formula, one from our own calculations in space group Pbcn."]}, "run_times": {"this_property": ["r²SCAN+SOC single point with band energies, 3 runs (12 atoms, 75 k-points): from 13 s (bands at 30 k-points) to 35 s (bands at 120 k-points) on 16 vCPUs (AMD EPYC), summing to 65 s.", "r²SCAN+SOC single point with band energies, 2 runs (12 atoms, 75 k-points): 4.5 min (bands at 127 k-points) and 6.5 min (bands at 126 k-points) on 4 vCPUs (Intel Xeon).", "BoltzTraP2, band interpolation and Boltzmann transport, 3 runs (12 atoms, 16 bands): from 14 s (398 irreducible k-points) to 26 s (251 irreducible k-points) on 4 vCPUs (AMD EPYC), summing to 66 s.", "BoltzTraP2, band interpolation and search for valleys (12 atoms, 16 bands, 151 irreducible k-points): 3 s on 4 vCPUs (AMD EPYC).", "Together these used 66 vCPU-minutes."]}}